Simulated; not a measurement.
{"formula": "AlSb", "space_group": "F-43m", "property": "the elastic constants, and the bulk, shear and Young's moduli", "method": {"name": "small strains, starting from the crystal as relaxed in LDA", "program": "our DFT code", "run_in": "LDA", "as_run": ["Our DFT code strained the relaxed crystal, in LDA."], "in_general": "The cell is strained slightly along each independent direction, its atoms are relaxed, and the elastic constants are read from the stresses, in the ground state's own method and magnetic order. The moduli are Hill's means for a dense polycrystal at 0 K. They say how a perfect crystal gives at first, and nothing of when it yields or breaks. Our DFT code, VASP or ABINIT gives the forces and stresses, and our own scripts fit the constants to them. Outside our DFT code they also relax the atoms, and they correct VASP's stress for its cutoff."}, "notes": ["Our DFT code strained the relaxed crystal, in LDA."], "values": {"bulk_modulus_in_GPa": 56, "shear_modulus_in_GPa": 30, "Young's_modulus_in_GPa": 77}, "structure": {"cell": {"a": 6.108}, "sites": [["Al", "4a", 0, 0, 0], ["Sb", "4c", 0.25, 0.25, 0.25]], "relaxed_in": "LDA", "starting_structure": "a measured one from the Crystallography Open Database"}, "notes_on_the_results": {"notes": ["Elastic constants in GPa (atoms relaxed under strains of about 1%): C₁₁ = 84.4, C₁₂ = 42.5, C₄₄ = 38.8.", "A polycrystal, by Hill's mean: bulk modulus 56.5 GPa, shear modulus 30.3 GPa, Young's modulus 77.1 GPa, Poisson's ratio 0.27."]}, "run_times": {"this_calculation": ["Our DFT code, LDA relaxation in a fixed cell for the elastic constants, 2 runs (2 atoms, 7×7×7 k-mesh, 3 steps): 3 to 4 s each on 4 vCPUs (Intel Xeon)."]}}